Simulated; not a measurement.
{"formula": "Mg2Ge", "space_group": "Fm-3m", "property": "the elastic constants, and the bulk, shear and Young's moduli", "method": {"name": "small strains, starting from the crystal as relaxed in vdW-DF3-opt2", "program": "VASP 6.6.1", "run_in": "vdW-DF3-opt2", "as_run": ["VASP strained the relaxed crystal, in vdW-DF3-opt2."], "in_general": "The cell is strained slightly along each independent direction, its atoms are relaxed, and the elastic constants are read from the stresses, in the ground state's own method and magnetic order. The moduli are Hill's means for a dense polycrystal at 0 K. They say how a perfect crystal gives at first, and nothing of when it yields or breaks. Our DFT code, VASP or ABINIT gives the forces and stresses, and our own scripts fit the constants to them. Outside our DFT code they also relax the atoms, and they correct VASP's stress for its cutoff."}, "notes": ["VASP strained the relaxed crystal, in vdW-DF3-opt2."], "structure": {"cell": {"a": 6.372}, "sites": [["Mg", "8c", 0.25, 0.25, 0.25], ["Ge", "4a", 0, 0, 0]], "relaxed_in": "vdW-DF3-opt2", "starting_structure": "a measured one from the Crystallography Open Database"}, "values": {"bulk_modulus_in_GPa": 52, "shear_modulus_in_GPa": 44, "Young's_modulus_in_GPa": 103}, "notes_on_the_results": {"notes": ["Elastic constants in GPa (atoms relaxed under strains of about 1%): C₁₁ = 112, C₁₂ = 22.0, C₄₄ = 43.8.", "A polycrystal, by Hill's mean: bulk modulus 51.9 GPa, shear modulus 44.2 GPa, Young's modulus 103 GPa, Poisson's ratio 0.17."]}, "run_times": {"this_calculation": ["The learned potential PET-OMat, finite-difference Hessian to precondition DFT's relaxation, 2 runs (3 atoms): 8 s each on 4 vCPUs (AMD EPYC).", "VASP, vdW-DF3-opt2 relaxation in a fixed cell for the elastic constants, 2 runs (3 atoms, 16×16×16 k-mesh, 2 steps): 3.1 min each on 16 vCPUs (AMD EPYC).", "Together these used 1.7 vCPU-hours."]}}